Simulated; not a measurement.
{"material": "amorphous B₀.₈Al₀.₂O₁.₅ on Si", "family": "amorphous insulators on silicon, germanium and other cubic channels", "design": {"channel": "Si", "host": "B", "guest": "Al", "share": 0.2, "nitrogen": 0}, "what": "one periodic stack of amorphous B₀.₈Al₀.₂O₁.₅ and Si(001), with two interfaces", "formula": "Al12B48O106Si88", "method": "A stack is periodic, with two abrupt interfaces on Si(001), and has no native oxide, interlayer, hydrogen or fixed charge. The insulator has just enough extra anions to take the electrons of the faces' cut bonds. The insulator was melted and quenched between the faces by the learned potential PET-MAD, with every mass set to 25 u, under restraints that keep the channel whole, its back bonds free of anions, the anions apart and the film unpolarised. Then r²SCAN relaxed it for up to about eight steps at one k-point, with the channel's inner planes held, and lined up the two sides by the potentials at their atoms. The insulator's edges are medians over 6 cells of the glass alone, which PET-MAD quenched and r²SCAN relaxed. They are from PBE0 with 1/ε∞ of exact exchange, in one snapshot of PET-MAD's zero-point and 300 K vibrations. The channel's edges are HSE06's at r²SCAN's lattice, with the valence edge raised as spin–orbit coupling raises r²SCAN's. The code is our DFT code, but for the channel's lattice and spin–orbit shift and the glass's ε∞, which are VASP's.", "check_against_measurements": {"summary": "This method failed its check, against internal photoemission from one group on 12 channels and photoemission from seven groups on silicon. Between channels, a change in the insulator's conduction edge over the channel's valence edge was 0.68 eV off (root mean square), where 0.5 was allowed and predicting no change gives 0.70. A change of insulator was 0.69 eV off for electrons, against 0.64, and 0.87 for holes, against 0.92. Without silica, both were about twice as far off as predicting no change. Against internal photoemission, the conduction edges of insulators other than silica lay 0.5 eV too low on silicon, on average, and 0.5 eV too high on germanium. Barriers for holes were 0.7 eV too high on average, and Al₂O₃'s and HfO₂'s on silicon 0.9 to 2.3 eV too high. Nine of the alloy channels weren't compared, SiGe among them. The channel's gap, which the barrier for electrons subtracts, is unchecked, as are the density, the permittivity and the bonds.", "properties": {}}, "caveats": ["The potential feels no long-range field, and it sets where the ions near the interface end up, and so the interface's dipole. Melting eight pairs again in r²SCAN moved their mean barriers by up to 0.7 eV, and the standard errors leave that out.", "A stack has a gap if r²SCAN gives it over 0.3 eV at its one k-point. The others are averaged in, and the mean is unsound if they are the majority.", "By our own rule, a cell is partly crystallised if its cations' strongest Bragg peak is over half a perfect crystal's. Glassy ones have 0.15 to 0.4 of it, and some lie between.", "The hybrid's gaps of these glasses can miss those of real films by about 2 eV either way. Silica's is 9.9 eV against a measured 8.9 (Afanas'ev and Stesmans, 2000)."], "this_stack": {"electron_barrier_ev": 3.134, "hole_barrier_ev": 5.066, "r2scan_gap_at_one_k_point_ev": 0.792}, "mean_of_all_stacks": {"electron_barrier_ev": 2.571, "hole_barrier_ev": 5.628, "percent_with_a_gap": 90.0}, "partly_crystallised": false, "strongest_bragg_peak_of_the_cations": 0.332, "mean_atom_of_the_channel_faces": {"bonds_to_insulator_anions": 2.0, "bonds_to_insulator_cations": 0.062, "bonds_along_the_face": 0.0, "share_with_under_four_bonds": 0.0}, "largest_force_left_ev_angstrom": 0.534, "quench_ps": 13.8, "structure_from_learned_potential": {"lattice_angstrom": [[10.88, 0.0, 0.0], [0.0, 10.88, 0.0], [0.0, 0.0, 34.711]], "sites_fractional": [["Si", 0.9729, 0.9949, 0.3903], ["Si", 0.2907, 0.2795, 0.3935], ["Si", 0.993, 0.482, 0.3919], ["Si", 0.2699, 0.7769, 0.3867], ["Si", 0.4854, 0.9719, 0.3918], ["Si", 0.7778, 0.2719, 0.3913], ["Si", 0.447, 0.5173, 0.4132], ["Si", 0.7889, 0.7641, 0.3935], ["Si", 0.1401, 0.3784, 0.354], ["Si", 0.384, 0.126, 0.3546], ["Si", 0.1237, 0.8881, 0.3521], ["Si", 0.385, 0.6231, 0.3546], ["Si", 0.6386, 0.3667, 0.3495], ["Si", 0.8695, 0.1284, 0.3489], ["Si", 0.6323, 0.8658, 0.3553], ["Si", 0.8862, 0.6233, 0.352], ["Si", 0.0067, 0.2536, 0.3142], ["Si", 0.2538, 0.0075, 0.3138], ["Si", 0.0051, 0.7541, 0.3133], ["Si", 0.256, 0.5048, 0.314], ["Si", 0.5023, 0.2499, 0.3135], ["Si", 0.7454, 0.9973, 0.3133], ["Si", 0.5053, 0.7486, 0.3144], ["Si", 0.7525, 0.5046, 0.3134], ["Si", 0.125, 0.125, 0.2743], ["Si", 0.375, 0.375, 0.2743], ["Si", 0.125, 0.625, 0.2743], ["Si", 0.375, 0.875, 0.2743], ["Si", 0.625, 0.125, 0.2743], ["Si", 0.875, 0.375, 0.2743], ["Si", 0.625, 0.625, 0.2743], ["Si", 0.875, 0.875, 0.2743], ["Si", 0.0, 0.0, 0.2351], ["Si", 0.25, 0.25, 0.2351], ["Si", 0.0, 0.5, 0.2351], ["Si", 0.25, 0.75, 0.2351], ["Si", 0.5, 0.0, 0.2351], ["Si", 0.75, 0.25, 0.2351], ["Si", 0.5, 0.5, 0.2351], ["Si", 0.75, 0.75, 0.2351], ["Si", 0.125, 0.375, 0.1959], ["Si", 0.375, 0.125, 0.1959], ["Si", 0.125, 0.875, 0.1959], ["Si", 0.375, 0.625, 0.1959], ["Si", 0.625, 0.375, 0.1959], ["Si", 0.875, 0.125, 0.1959], ["Si", 0.625, 0.875, 0.1959], ["Si", 0.875, 0.625, 0.1959], ["Si", 0.0, 0.25, 0.1567], ["Si", 0.25, 0.0, 0.1567], ["Si", 0.0, 0.75, 0.1567], ["Si", 0.25, 0.5, 0.1567], ["Si", 0.5, 0.25, 0.1567], ["Si", 0.75, 0.0, 0.1567], ["Si", 0.5, 0.75, 0.1567], ["Si", 0.75, 0.5, 0.1567], ["Si", 0.125, 0.125, 0.1175], ["Si", 0.375, 0.375, 0.1175], ["Si", 0.125, 0.625, 0.1175], ["Si", 0.375, 0.875, 0.1175], ["Si", 0.625, 0.125, 0.1175], ["Si", 0.875, 0.375, 0.1175], ["Si", 0.625, 0.625, 0.1175], ["Si", 0.875, 0.875, 0.1175], ["Si", 0.0022, 0.9975, 0.0762], ["Si", 0.2475, 0.2456, 0.0783], ["Si", 0.0025, 0.4981, 0.0802], ["Si", 0.2516, 0.749, 0.0807], ["Si", 0.5007, 0.0017, 0.0763], ["Si", 0.7448, 0.2505, 0.0779], ["Si", 0.5035, 0.4997, 0.0792], ["Si", 0.7524, 0.7508, 0.076], ["Si", 0.1166, 0.3679, 0.0407], ["Si", 0.3688, 0.1249, 0.0368], ["Si", 0.1349, 0.8648, 0.0388], ["Si", 0.3767, 0.6264, 0.0427], ["Si", 0.6187, 0.376, 0.0375], ["Si", 0.8711, 0.1271, 0.039], ["Si", 0.6231, 0.8733, 0.0355], ["Si", 0.8915, 0.6252, 0.0397], ["Si", 0.9707, 0.272, 0.9989], ["Si", 0.2754, 0.9664, 0.9981], ["Si", 0.0514, 0.7071, 0.9988], ["Si", 0.2478, 0.4978, 0.008], ["Si", 0.4494, 0.2905, 0.9996], ["Si", 0.7491, 0.0048, 0.998], ["Si", 0.4775, 0.7569, 0.9987], ["Si", 0.7769, 0.4858, 0.005], ["O", 0.9593, 0.6712, 0.5929], ["O", 0.3282, 0.44, 0.8614], ["O", 0.7063, 0.3034, 0.5137], ["O", 0.9859, 0.6788, 0.4813], ["B", 0.8954, 0.9565, 0.8907], ["B", 0.6562, 0.5292, 0.6472], ["O", 0.584, 0.5335, 0.4292], ["B", 0.9543, 0.1251, 0.8411], ["Al", 0.4446, 0.5432, 0.6578], ["O", 0.0005, 0.069, 0.428], ["O", 0.1988, 0.6363, 0.4874], ["O", 0.6795, 0.0917, 0.9662], ["O", 0.6873, 0.2751, 0.93], ["O", 0.4325, 0.1025, 0.7111], ["B", 0.2794, 0.7687, 0.867], ["Al", 0.6918, 0.577, 0.4646], ["B", 0.9389, 0.8786, 0.9536], ["O", 0.7779, 0.7121, 0.4377], ["O", 0.266, 0.3266, 0.8049], ["O", 0.0321, 0.0619, 0.5381], ["B", 0.669, 0.395, 0.9195], ["B", 0.6309, 0.3888, 0.5278], ["B", 0.5427, 0.337, 0.7995], ["B", 0.4866, 0.0516, 0.4659], ["B", 0.8199, 0.7593, 0.7499], ["B", 0.0335, 0.3105, 0.5044], ["B", 0.2582, 0.1378, 0.4587], ["B", 0.6015, 0.2958, 0.645], ["B", 0.2754, 0.2942, 0.7669], ["O", 0.1416, 0.1371, 0.8903], ["B", 0.9023, 0.5961, 0.7865], ["Al", 0.0948, 0.0937, 0.9346], ["O", 0.1671, 0.7965, 0.851], ["O", 0.0097, 0.7781, 0.9585], ["O", 0.7395, 0.2351, 0.4341], ["Al", 0.848, 0.7816, 0.4884], ["O", 0.1568, 0.7239, 0.6175], ["Al", 0.9094, 0.9474, 0.6268], ["O", 0.8724, 0.1063, 0.6296], ["O", 0.8336, 0.6334, 0.7547], ["O", 0.8282, 0.8518, 0.8925], ["O", 0.5644, 0.4554, 0.7865], ["O", 0.4647, 0.8455, 0.5253], ["B", 0.6734, 0.6291, 0.5354], ["O", 0.2235, 0.2269, 0.4317], ["O", 0.6001, 0.6682, 0.7925], ["B", 0.1641, 0.0933, 0.8547], ["O", 0.0235, 0.8827, 0.5929], ["B", 0.3605, 0.5919, 0.5811], ["B", 0.5989, 0.5541, 0.8087], ["O", 0.9838, 0.6803, 0.8001], ["Al", 0.8017, 0.3076, 0.4744], ["B", 0.1581, 0.7039, 0.7342], ["O", 0.1973, 0.7818, 0.7663], ["O", 0.8829, 0.8786, 0.399], ["B", 0.671, 0.2348, 0.75], ["O", 0.7746, 0.8942, 0.6052], ["B", 0.3506, 0.3594, 0.8323], ["O", 0.7877, 0.6491, 0.8795], ["B", 0.623, 0.1959, 0.9526], ["O", 0.1234, 0.5216, 0.6423], ["O", 0.2788, 0.0545, 0.8437], ["O", 0.356, 0.5709, 0.4465], ["B", 0.9791, 0.8177, 0.6991], ["Al", 0.0113, 0.0683, 0.4789], ["O", 0.8708, 0.3809, 0.9873], ["O", 0.2019, 0.0155, 0.9615], ["B", 0.2818, 0.4992, 0.7257], ["B", 0.1021, 0.7115, 0.4983], ["O", 0.3444, 0.9014, 0.7999], ["O", 0.0696, 0.0901, 0.8283], ["O", 0.5201, 0.6675, 0.9624], ["B", 0.1033, 0.1553, 0.5522], ["O", 0.5218, 0.2116, 0.6593], ["O", 0.2058, 0.7164, 0.4249], ["O", 0.5433, 0.0316, 0.5003], ["O", 0.7168, 0.58, 0.973], ["O", 0.3623, 0.2675, 0.5748], ["O", 0.5031, 0.222, 0.9614], ["O", 0.8206, 0.4715, 0.4641], ["O", 0.565, 0.4186, 0.6439], ["B", 0.1043, 0.4037, 0.6265], ["B", 0.77, 0.7683, 0.8686], ["O", 0.3837, 0.1197, 0.4615], ["B", 0.2479, 0.2547, 0.5912], ["B", 0.5277, 0.1669, 0.6967], ["O", 0.3272, 0.5867, 0.6222], ["O", 0.117, 0.8013, 0.5231], ["B", 0.8971, 0.2981, 0.7299], ["O", 0.8995, 0.2295, 0.831], ["Al", 0.0001, 0.8999, 0.5397], ["B", 0.2766, 0.8887, 0.7676], ["O", 0.7067, 0.6987, 0.5003], ["O", 0.2832, 0.1714, 0.7575], ["O", 0.3116, 0.6513, 0.878], ["O", 0.9248, 0.9293, 0.4901], ["O", 0.3466, 0.3974, 0.9874], ["O", 0.5454, 0.0091, 0.4331], ["B", 0.7243, 0.544, 0.8718], ["O", 0.196, 0.5855, 0.7368], ["O", 0.5713, 0.6754, 0.556], ["B", 0.549, 0.9391, 0.5265], ["O", 0.7759, 0.6042, 0.5606], ["O", 0.8771, 0.7862, 0.5411], ["O", 0.1526, 0.5992, 0.986], ["O", 0.1804, 0.15, 0.5833], ["O", 0.9949, 0.3135, 0.7528], ["B", 0.6021, 0.5736, 0.9562], ["O", 0.0826, 0.7458, 0.7072], ["O", 0.2813, 0.3804, 0.7385], ["O", 0.3785, 0.4846, 0.5636], ["O", 0.5762, 0.4707, 0.9349], ["O", 0.1753, 0.079, 0.4796], ["Al", 0.8583, 0.3706, 0.6485], ["O", 0.3624, 0.7035, 0.565], ["O", 0.9746, 0.8775, 0.6658], ["O", 0.6386, 0.188, 0.715], ["O", 0.5811, 0.6253, 0.6526], ["O", 0.7227, 0.2684, 0.6331], ["O", 0.7497, 0.4426, 0.894], ["B", 0.0452, 0.7585, 0.6019], ["B", 0.4708, 0.742, 0.5477], ["B", 0.7596, 0.1446, 0.6207], ["O", 0.8914, 0.3677, 0.3931], ["O", 0.4681, 0.3118, 0.8296], ["O", 0.8446, 0.9074, 0.9771], ["B", 0.2554, 0.6414, 0.4529], ["O", 0.9464, 0.2311, 0.4864], ["O", 0.8804, 0.4861, 0.8037], ["B", 0.3261, 0.9418, 0.8375], ["Al", 0.1333, 0.7024, 0.8123], ["O", 0.8803, 0.309, 0.6928], ["B", 0.3358, 0.0831, 0.7358], ["O", 0.2875, 0.9638, 0.7368], ["O", 0.5497, 0.3536, 0.5564], ["B", 0.2822, 0.5551, 0.8533], ["O", 0.6725, 0.0867, 0.5999], ["O", 0.7368, 0.8228, 0.7722], ["O", 0.211, 0.3447, 0.6161], ["O", 0.5881, 0.2398, 0.7791], ["O", 0.22, 0.5732, 0.8202], ["O", 0.7742, 0.5069, 0.6474], ["B", 0.6772, 0.7637, 0.8015], ["O", 0.8833, 0.827, 0.7242], ["O", 0.4032, 0.3756, 0.4046], ["O", 0.9724, 0.9685, 0.9244], ["O", 0.9907, 0.3619, 0.6218], ["O", 0.7894, 0.2767, 0.756], ["B", 0.6953, 0.9673, 0.5865], ["O", 0.7014, 0.8044, 0.8382], ["O", 0.3796, 0.8632, 0.9844], ["O", 0.3639, 0.8634, 0.8667], ["O", 0.3672, 0.5306, 0.6991], ["B", 0.1945, 0.612, 0.6289], ["Al", 0.976, 0.5255, 0.4617], ["B", 0.4297, 0.3684, 0.5652], ["O", 0.6323, 0.5093, 0.5132], ["O", 0.1008, 0.269, 0.5348], ["B", 0.8658, 0.6878, 0.566], ["O", 0.8891, 0.043, 0.8641], ["O", 0.3734, 0.8756, 0.4017], ["O", 0.6324, 0.5326, 0.8458], ["Al", 0.9061, 0.3341, 0.7947], ["O", 0.6404, 0.934, 0.553], ["O", 0.0485, 0.4251, 0.4923], ["O", 0.0232, 0.2065, 0.9612]]}, "structure_after_r2scan": {"lattice_angstrom": [[10.88, 0.0, 0.0], [0.0, 10.88, 0.0], [0.0, 0.0, 34.711]], "sites_fractional": [["Si", 0.9661, 0.994, 0.3896], ["Si", 0.2804, 0.2774, 0.3938], ["Si", 0.9871, 0.4795, 0.392], ["Si", 0.2626, 0.778, 0.3866], ["Si", 0.4804, 0.9696, 0.3929], ["Si", 0.7712, 0.2712, 0.3903], ["Si", 0.4302, 0.5183, 0.4127], ["Si", 0.7836, 0.7638, 0.3924], ["Si", 0.134, 0.3771, 0.3543], ["Si", 0.3796, 0.1246, 0.3562], ["Si", 0.1188, 0.8891, 0.3515], ["Si", 0.3764, 0.6231, 0.3538], ["Si", 0.6334, 0.3678, 0.3489], ["Si", 0.8646, 0.1282, 0.3477], ["Si", 0.6275, 0.866, 0.3558], ["Si", 0.8833, 0.6221, 0.3525], ["Si", 0.0042, 0.2531, 0.3139], ["Si", 0.2529, 0.0065, 0.3139], ["Si", 0.0023, 0.7522, 0.3133], ["Si", 0.2514, 0.5014, 0.3138], ["Si", 0.498, 0.2472, 0.3141], ["Si", 0.7421, 0.9945, 0.3131], ["Si", 0.5025, 0.7476, 0.3146], ["Si", 0.7516, 0.5043, 0.3134], ["Si", 0.125, 0.125, 0.2743], ["Si", 0.375, 0.375, 0.2743], ["Si", 0.125, 0.625, 0.2743], ["Si", 0.375, 0.875, 0.2743], ["Si", 0.625, 0.125, 0.2743], ["Si", 0.875, 0.375, 0.2743], ["Si", 0.625, 0.625, 0.2743], ["Si", 0.875, 0.875, 0.2743], ["Si", 0.0, 0.0, 0.2351], ["Si", 0.25, 0.25, 0.2351], ["Si", 0.0, 0.5, 0.2351], ["Si", 0.25, 0.75, 0.2351], ["Si", 0.5, 0.0, 0.2351], ["Si", 0.75, 0.25, 0.2351], ["Si", 0.5, 0.5, 0.2351], ["Si", 0.75, 0.75, 0.2351], ["Si", 0.125, 0.375, 0.1959], ["Si", 0.375, 0.125, 0.1959], ["Si", 0.125, 0.875, 0.1959], ["Si", 0.375, 0.625, 0.1959], ["Si", 0.625, 0.375, 0.1959], ["Si", 0.875, 0.125, 0.1959], ["Si", 0.625, 0.875, 0.1959], ["Si", 0.875, 0.625, 0.1959], ["Si", 0.0, 0.25, 0.1567], ["Si", 0.25, 0.0, 0.1567], ["Si", 0.0, 0.75, 0.1567], ["Si", 0.25, 0.5, 0.1567], ["Si", 0.5, 0.25, 0.1567], ["Si", 0.75, 0.0, 0.1567], ["Si", 0.5, 0.75, 0.1567], ["Si", 0.75, 0.5, 0.1567], ["Si", 0.125, 0.125, 0.1175], ["Si", 0.375, 0.375, 0.1175], ["Si", 0.125, 0.625, 0.1175], ["Si", 0.375, 0.875, 0.1175], ["Si", 0.625, 0.125, 0.1175], ["Si", 0.875, 0.375, 0.1175], ["Si", 0.625, 0.625, 0.1175], ["Si", 0.875, 0.875, 0.1175], ["Si", 0.0012, 0.9982, 0.0768], ["Si", 0.247, 0.2459, 0.0786], ["Si", 0.0018, 0.4991, 0.0805], ["Si", 0.251, 0.7498, 0.0809], ["Si", 0.5011, 0.0018, 0.0766], ["Si", 0.7439, 0.2512, 0.0782], ["Si", 0.5026, 0.5008, 0.0795], ["Si", 0.7524, 0.7519, 0.0763], ["Si", 0.1165, 0.3692, 0.0413], ["Si", 0.3693, 0.1258, 0.0374], ["Si", 0.1339, 0.8671, 0.0393], ["Si", 0.3767, 0.6278, 0.0431], ["Si", 0.6181, 0.3778, 0.038], ["Si", 0.8713, 0.1284, 0.0396], ["Si", 0.6239, 0.8745, 0.0354], ["Si", 0.8909, 0.6274, 0.04], ["Si", 0.9696, 0.2748, 0.0003], ["Si", 0.2761, 0.9676, 0.9993], ["Si", 0.0518, 0.7091, 0.9999], ["Si", 0.2474, 0.4996, 0.0089], ["Si", 0.4492, 0.2926, 0.0007], ["Si", 0.7493, 0.0088, 0.9987], ["Si", 0.477, 0.7583, 0.9995], ["Si", 0.7764, 0.4872, 0.006], ["O", 0.9277, 0.6751, 0.5923], ["O", 0.309, 0.4224, 0.8493], ["O", 0.6864, 0.3026, 0.5117], ["O", 0.966, 0.6772, 0.4819], ["B", 0.9137, 0.9516, 0.8898], ["B", 0.6297, 0.5394, 0.645], ["O", 0.5672, 0.5368, 0.4285], ["B", 0.9943, 0.1061, 0.839], ["Al", 0.4169, 0.5573, 0.6546], ["O", 0.9913, 0.0688, 0.4274], ["O", 0.1802, 0.6398, 0.487], ["O", 0.6795, 0.0966, 0.9672], ["O", 0.6873, 0.2794, 0.9306], ["O", 0.4413, 0.1435, 0.7309], ["B", 0.3107, 0.751, 0.863], ["Al", 0.6764, 0.5777, 0.4627], ["B", 0.9409, 0.8831, 0.9544], ["O", 0.7658, 0.7132, 0.4369], ["O", 0.1955, 0.3364, 0.7959], ["O", 0.0078, 0.0611, 0.5376], ["B", 0.6693, 0.3985, 0.9193], ["B", 0.6098, 0.3874, 0.5255], ["B", 0.5129, 0.3611, 0.7972], ["B", 0.4696, 0.047, 0.4662], ["B", 0.814, 0.7238, 0.7505], ["B", 0.0129, 0.3111, 0.5043], ["B", 0.241, 0.1367, 0.4586], ["B", 0.5792, 0.3083, 0.6515], ["B", 0.1979, 0.3209, 0.7552], ["O", 0.1436, 0.1461, 0.8924], ["B", 0.9249, 0.5912, 0.7929], ["Al", 0.0975, 0.0995, 0.9368], ["O", 0.1948, 0.7895, 0.8523], ["O", 0.01, 0.7818, 0.9597], ["O", 0.7271, 0.232, 0.4325], ["Al", 0.8277, 0.7811, 0.4862], ["O", 0.1269, 0.7263, 0.6162], ["Al", 0.8759, 0.9534, 0.6259], ["O", 0.8425, 0.1128, 0.6309], ["O", 0.8299, 0.6076, 0.7664], ["O", 0.8436, 0.8487, 0.8928], ["O", 0.5075, 0.4872, 0.7931], ["O", 0.4352, 0.8437, 0.5212], ["B", 0.6461, 0.6293, 0.533], ["O", 0.2098, 0.2294, 0.4325], ["O", 0.5859, 0.688, 0.799], ["B", 0.1899, 0.0844, 0.8621], ["O", 0.9913, 0.8856, 0.5933], ["B", 0.3318, 0.5891, 0.5768], ["B", 0.5869, 0.5685, 0.8102], ["O", 0.996, 0.6929, 0.7997], ["Al", 0.7842, 0.3073, 0.4727], ["B", 0.1449, 0.7532, 0.7347], ["O", 0.2037, 0.8098, 0.768], ["O", 0.8787, 0.8768, 0.3994], ["B", 0.6899, 0.2828, 0.7589], ["O", 0.7398, 0.9063, 0.604], ["B", 0.3007, 0.3526, 0.8168], ["O", 0.7844, 0.6505, 0.8799], ["B", 0.6228, 0.2007, 0.9536], ["O", 0.0947, 0.5228, 0.639], ["O", 0.3065, 0.037, 0.8628], ["O", 0.3372, 0.5684, 0.4465], ["B", 0.9517, 0.823, 0.6984], ["Al", 0.9943, 0.0688, 0.4778], ["O", 0.8697, 0.3825, 0.988], ["O", 0.2035, 0.0183, 0.9626], ["B", 0.2462, 0.5379, 0.7209], ["B", 0.0815, 0.7108, 0.4987], ["O", 0.3421, 0.9398, 0.8026], ["O", 0.1138, 0.0671, 0.8307], ["O", 0.5197, 0.6699, 0.9628], ["B", 0.0802, 0.153, 0.5516], ["O", 0.5073, 0.2304, 0.6718], ["O", 0.1945, 0.7208, 0.4247], ["O", 0.5173, 0.0354, 0.5025], ["O", 0.7154, 0.5789, 0.9734], ["O", 0.3389, 0.2658, 0.5734], ["O", 0.5028, 0.2266, 0.9619], ["O", 0.8035, 0.4712, 0.4629], ["O", 0.5382, 0.4277, 0.6455], ["B", 0.0759, 0.4044, 0.623], ["B", 0.7816, 0.7702, 0.8685], ["O", 0.3646, 0.1077, 0.4583], ["B", 0.223, 0.2541, 0.5888], ["B", 0.5254, 0.2067, 0.7106], ["O", 0.2979, 0.5868, 0.6182], ["O", 0.092, 0.7983, 0.5249], ["B", 0.911, 0.3193, 0.7304], ["O", 0.9466, 0.2103, 0.8261], ["Al", 0.9745, 0.9004, 0.5386], ["B", 0.2765, 0.9204, 0.7706], ["O", 0.6852, 0.6983, 0.4986], ["O", 0.2311, 0.2042, 0.742], ["O", 0.3376, 0.6294, 0.8705], ["O", 0.9059, 0.9293, 0.4889], ["O", 0.3464, 0.3992, 0.9883], ["O", 0.5371, 0.0022, 0.4355], ["B", 0.7324, 0.5417, 0.8695], ["O", 0.1652, 0.6312, 0.7308], ["O", 0.5397, 0.6735, 0.552], ["B", 0.5094, 0.9433, 0.5287], ["O", 0.745, 0.6088, 0.5603], ["O", 0.8484, 0.7901, 0.54], ["O", 0.152, 0.601, 0.9868], ["O", 0.1579, 0.1467, 0.5826], ["O", 0.0209, 0.3211, 0.7493], ["B", 0.6017, 0.5764, 0.9562], ["O", 0.0707, 0.8219, 0.7134], ["O", 0.2315, 0.4199, 0.7323], ["O", 0.3544, 0.4813, 0.5606], ["O", 0.577, 0.4763, 0.9333], ["O", 0.1578, 0.0833, 0.481], ["Al", 0.8369, 0.3822, 0.6495], ["O", 0.3307, 0.6996, 0.5602], ["O", 0.9275, 0.89, 0.6675], ["O", 0.6362, 0.2494, 0.7247], ["O", 0.554, 0.6362, 0.6468], ["O", 0.6984, 0.2767, 0.6388], ["O", 0.7496, 0.4422, 0.8929], ["B", 0.0143, 0.7614, 0.601], ["B", 0.4395, 0.7397, 0.5432], ["B", 0.7289, 0.1528, 0.6246], ["O", 0.8873, 0.363, 0.394], ["O", 0.4091, 0.2966, 0.8045], ["O", 0.8441, 0.914, 0.9762], ["B", 0.239, 0.6426, 0.4526], ["O", 0.9285, 0.2318, 0.4855], ["O", 0.9389, 0.4822, 0.8109], ["B", 0.3459, 0.9384, 0.8425], ["Al", 0.1473, 0.714, 0.8111], ["O", 0.8794, 0.3409, 0.6948], ["B", 0.3189, 0.1185, 0.7379], ["O", 0.2834, 0.9956, 0.7399], ["O", 0.5264, 0.3507, 0.5537], ["B", 0.2919, 0.5466, 0.8439], ["O", 0.6352, 0.0987, 0.6057], ["O", 0.7404, 0.8061, 0.7694], ["O", 0.1826, 0.3472, 0.6121], ["O", 0.6231, 0.302, 0.7909], ["O", 0.2371, 0.5849, 0.8111], ["O", 0.7472, 0.5152, 0.6471], ["B", 0.6825, 0.7681, 0.8025], ["O", 0.8636, 0.7547, 0.7163], ["O", 0.3911, 0.3746, 0.4055], ["O", 0.9789, 0.9723, 0.925], ["O", 0.9613, 0.3631, 0.6194], ["O", 0.8165, 0.2999, 0.7604], ["B", 0.6506, 0.9796, 0.5903], ["O", 0.7243, 0.8136, 0.8366], ["O", 0.3793, 0.8644, 0.985], ["O", 0.4003, 0.8397, 0.8612], ["O", 0.3391, 0.565, 0.6961], ["B", 0.1664, 0.6128, 0.6255], ["Al", 0.9598, 0.525, 0.4608], ["B", 0.4067, 0.3658, 0.5627], ["O", 0.6125, 0.508, 0.5115], ["O", 0.0784, 0.268, 0.5351], ["B", 0.835, 0.6923, 0.5649], ["O", 0.92, 0.0255, 0.8596], ["O", 0.3688, 0.8719, 0.4023], ["O", 0.662, 0.522, 0.8379], ["Al", 0.9529, 0.333, 0.7965], ["O", 0.5726, 0.9438, 0.5623], ["O", 0.027, 0.4272, 0.4937], ["O", 0.0229, 0.2107, 0.9624]]}, "definitions": "The barrier for holes is the channel's valence edge less the insulator's, and that for electrons is the insulator's conduction edge less the channel's. By our own rule, the glass's valence edge passes over one filled level for every 20 anions, which in oxides usually puts it 0.2 to 0.7 eV under the highest, and with nitrogen can put it further. Its conduction edge passes over up to as many empty levels that are spread over fewer than ten atoms.", "run_times": ["r²SCAN and HSE06 on the channel's crystal in our DFT code (8 atoms): 26 s on 16 vCPUs (Intel Xeon).", "melt, quench and vibrations of the glass with PET-MAD, 6 runs (125 atoms): 2,141 to 2,921 s each on 4 vCPUs (AMD EPYC).", "r²SCAN relaxation of the glass in our DFT code, 6 runs (125 atoms): 354 to 1,582 s each on 16 vCPUs (AMD EPYC, Intel Xeon).", "levels of the glass in our DFT code, once with HSE06 and twice with dielectric-dependent PBE0, 6 runs (125 atoms): 179 to 398 s each on 16 vCPUs (AMD EPYC, Intel Xeon).", "melt and quench of the insulator on the channel with PET-MAD, 10 runs (254 atoms): 858 to 1,445 s each on 16 vCPUs (AMD EPYC, Intel Xeon).", "r²SCAN relaxation of the stack in our DFT code, 10 runs (254 atoms): 155 to 271 s each on 16 vCPUs (AMD EPYC, Intel Xeon)."]}